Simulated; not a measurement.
{"formula": "BiHfZrO6", "space_group": "Cmm2", "property": "refractive index and optical absorption", "method": {"name": "r²SCAN by independent particles, moved to HSE06's gap, without excitons, local fields, phonons or spin–orbit coupling", "program": "dft", "known_error": "In our tests on 54 crystals with direct gaps over 1.2 eV, it missed the refractive index measured below the gap by 3% on average, while Abbe numbers were about a quarter too high, and absorption near the edge was often only half the measured."}, "notes": ["If p, d or f levels of Bi form a band edge, spin–orbit coupling mixes them, which can brighten a weak or forbidden transition, though not one that parity forbids, and can shrink the spread between polarisations.", "The onsets share the error of HSE06's gap. In our tests on 150 semiconductors to which it gave 1 to 4 eV, HSE06 missed the measured gap by 0.3 eV on average, and was up to about 1 eV too narrow in ionic ones.", "Coordinates of k are in the reciprocal axes of the conventional cell."], "values": {"refractive_index_at_long_wavelengths": 2.25, "electronic_permittivity": 5.05, "refractive_index_at_589_nm": 2.35, "refractive_index_at_589_nm_by_polarisation": {"along a": 2.38, "along b": 2.22, "along c": 2.45}, "birefringence_at_long_wavelengths": 0.171, "birefringence_at_589_nm": 0.23, "abbe_number": null, "onset_of_direct_absorption_at_1_per_μm_eV": 1.7, "onset_above_band_gap_eV": 0.36, "onset_of_direct_absorption_at_10_per_μm_eV": 3.41, "direct_absorption_at_589_nm_per_μm": 3.7, "efficiency_of_an_ideal_solar_cell_0.5_μm_thick_by_direct_absorption_percent": 18.6}, "structure": {"cell": {"a": 6.924, "b": 7.049, "c": 9.979}, "sites": [["Bi", "2a", 0, 0, 0], ["Bi", "2b", 0, 0.5, 0.4992], ["Hf", "2a", 0, 0, 0.3345], ["Hf", "2b", 0, 0.5, 0.8337], ["Zr", "2a", 0, 0, 0.6664], ["Zr", "2b", 0, 0.5, 0.1636], ["O", "4d", 0.1936, 0, 0.4989], ["O", "4d", 0.2033, 0, 0.1883], ["O", "4d", 0.2042, 0, 0.8124], ["O", "4e", 0, 0.3028, 0.338], ["O", "4e", 0, 0.3055, 0.6625], ["O", "4e", 0, 0.3228, 0.9977]], "relaxed_in": "r²SCAN", "starting_structure": "a calculated one from the Alexandria database"}, "ground_state": {"method": "r²SCAN", "program": "dft", "energy_above_hull_meV_per_atom": 87, "magnetic_order": "none"}, "notes_on_the_results": {"notes": ["Every transition is moved up by 0.66 eV, which makes the least direct gap 1.66 eV, as in HSE06. The band gap in HSE06 is 1.33 eV, and without phonons nothing is absorbed between the two.", "The transition across r²SCAN's least direct gap, at a point near k = (0, 0.54, 0.5), is weak: its Kane energy 2|p|²/m is 0.06 eV, as a mean over polarisations (0.00 along a, 0.00 along b and 0.18 along c). The first transition at that point whose mean Kane energy is 1 eV or more lies 2.95 eV higher.", "Some polarisation reaches 1 per μm at 1.67 eV, and at 2.07 eV all of them do, a spread of 0.41 eV. By axis, it is first reached at 2.07 eV along a, 1.70 eV along b and 1.67 eV along c.", "Up to 9 eV, the mean ε₂, smoothed by 0.1 eV, has peaks of 0.81 at 2.1 eV, 2.1 at 3.7 eV, 2.6 at 4.7 eV and 6.9 at 6.7 eV.", "Light of 589 nm lies above the direct gap, so the index there is the real part of a complex one, which we haven't tested and which can change fast with the wavelength. The mean index doesn't rise from 656 nm to 486, where it is 2.35 and 2.30, so it has no Abbe number.", "Sunlight (AM1.5G) offers 35.2 mA/cm² above the band gap of 1.33 eV, of which a film 500 nm thick on a mirror, with no reflection at its front, absorbs 19.7 by direct transitions. With only the radiative loss of a perfect absorber with that gap, a film's efficiency would be 18.6%. With so indirect a gap a real film also absorbs with a phonon's help, as silicon does, and could be far more efficient.", "The remaining notes are on the crystal's structure and ground state.", "At its size, the gap in r²SCAN is typically 20 to 40% too narrow, by our tests, and can be under half the real one."]}, "run_times": {"this_property": ["HSE06 single point with band energies (18 atoms, 64 k-points, bands at 2 k-points): 55 s on 16 vCPUs (AMD EPYC).", "r²SCAN single point with independent-particle optics (18 atoms, 144 k-points, 72-point k-mesh for the optics, 163 bands, k·p interpolation between the k-points): 2.1 min on 4 vCPUs (AMD EPYC).", "r²SCAN single point with independent-particle optics (18 atoms, 144 k-points, 1 k-point for the optics, 44 empty bands): 39 s on 4 vCPUs (AMD EPYC).", "Together these used 26 vCPU-minutes."]}}